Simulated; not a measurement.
{"formula": "SrMgSi2", "space_group": "Pnma", "property": "electric field gradients and quadrupole couplings", "method": {"name": "r²SCAN", "program": "dft", "known_error": "In our tests on 74 crystals, 83 quadrupole couplings of various elements lay typically 10% from the measured ones, and within 25% four times in five, though small ones can be far off."}, "notes": ["The gradients are for atoms at rest. Vzz is the tensor's principal value of largest size. A coupling is the size of eQVzz/h, for the isotope's tabulated quadrupole moment Q (Stone, IAEA, INDC(NDS)-0833, 2021). A site's number counts its element's sites in the structure's order."], "caution": "Some of these results are doubtful; see the notes after them.", "structure": {"cell": {"a": 14.397, "b": 4.439, "c": 11.397}, "sites": [["Sr", "4c", 0.0621, 0.25, 0.2403], ["Sr", "4c", 0.3045, 0.25, 0.478], ["Mg", "4c", 0.0596, 0.25, 0.5583], ["Mg", "4c", 0.3109, 0.25, 0.1817], ["Si", "4c", 0.0317, 0.25, 0.9714], ["Si", "4c", 0.1067, 0.25, 0.7889], ["Si", "4c", 0.2765, 0.25, 0.7759], ["Si", "4c", 0.3679, 0.25, 0.9534]], "relaxed_in": "r²SCAN", "starting_structure": "a calculated one from the Materials Project"}, "values": {"sites": {"Sr1": {"Vzz_1e21_V_per_m2": -2.01, "asymmetry": 0.28, "isotope": "87Sr", "quadrupole_coupling_size_MHz": 14.8, "highest_NQR_line_MHz": 2.45}, "Sr2": {"Vzz_1e21_V_per_m2": 2.11, "asymmetry": 0.34, "isotope": "87Sr", "quadrupole_coupling_size_MHz": 15.6, "highest_NQR_line_MHz": 2.57}, "Mg1": {"Vzz_1e21_V_per_m2": -0.47, "asymmetry": 0.71, "Vzz_axis": "at 49° to its shortest bond (to Si)", "isotope": "25Mg", "quadrupole_coupling_size_MHz": 2.28, "highest_NQR_line_MHz": 0.631}, "Mg2": {"Vzz_1e21_V_per_m2": -0.45, "asymmetry": 0.82, "Vzz_axis": "at 20° to its shortest bond (to Si)", "isotope": "25Mg", "quadrupole_coupling_size_MHz": 2.17, "highest_NQR_line_MHz": 0.591}, "Si1": {"Vzz_1e21_V_per_m2": -3.75, "asymmetry": 0.9}, "Si2": {"Vzz_1e21_V_per_m2": 2.23, "asymmetry": 0.56}, "Si3": {"Vzz_1e21_V_per_m2": 2.82, "asymmetry": 0.5}, "Si4": {"Vzz_1e21_V_per_m2": 2.55, "asymmetry": 0.09}}}, "ground_state": {"method": "r²SCAN", "program": "dft", "energy_above_hull_meV_per_atom": 0, "magnetic_order": "none"}, "notes_on_the_results": {"notes": ["At Mg1, a coarser mesh of k-points changes the gradient by 5%.", "At Sr1, Sr2, Si1, Si2, Si3 and Si4, a coarser mesh of k-points may change the gradient by up to a quarter, or by 0.04 × 10²¹ V/m² where it is small.", "Where the asymmetry is near 1, Vzz's sign and axis say little."]}, "run_times": {"this_property": ["r²SCAN single point with electric field gradients, 2 runs (32 atoms): 16 s (84 k-points) and 21 s (144 k-points) on 16 vCPUs (AMD EPYC)."]}}